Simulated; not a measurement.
{"formula": "Mn2TiSe6", "space_group": "C2/m", "property": "magnetic moments under pressure", "method": {"name": "r²SCAN+rVV10, from cells of slightly less and more volume with the shape and atoms relaxed, at 0 K", "program": "dft", "known_error": "In our tests of r²SCAN on three strongly magnetic metals, the net moment's fall with pressure was within 12% of the measured one in two of them, but three times too small in YFe₂, and in 29 crystals whose d ln m/d ln V was 1 or more, another meta-GGA found no magnetic order in half, and typically differed by a factor of two in the rest."}, "notes": ["Its molecules, chains or layers are only weakly bound to one another, so the modulus, and any slope per GPa, is rough.", "The remaining notes are on the crystal's structure and ground state.", "r²SCAN+rVV10 can give a metal moments that are too large, or that the real one lacks, and can choose the wrong order."], "caution": "The crystal's structure or ground state is in some doubt; see the notes after the results.", "values": {"log_moment_slope_with_log_volume": 0.34, "hydrostatic_bulk_modulus_GPa": 28.5}, "structure": {"cell": {"a": 15.709, "b": 3.538, "c": 7.42, "beta": 107.02}, "sites": [["Mn", "4i", 0.3351, 0, 0.6704], ["Ti", "2a", 0, 0, 0], ["Se", "4i", 0.1697, 0, 0.0986], ["Se", "4i", 0.1705, 0, 0.5658], ["Se", "4i", 0.5001, 0, 0.7528]], "relaxed_in": "r²SCAN+rVV10", "starting_structure": "a calculated one from the Alexandria database"}, "ground_state": {"method": "r²SCAN+rVV10", "program": "dft", "energy_above_hull_meV_per_atom": 17, "magnetic_order": "antiferromagnetic"}, "notes_on_the_results": {"notes": ["With 2% less and more volume (steps of 0.02 in ln V), and the shape and atoms relaxed, in the same magnetic order, the pressure changes by +0.63 and −0.51 GPa, which is a bulk modulus of 28.5 GPa. Each 1% of volume changes a by 0.48%, b by 0.15% and c by 0.51%, and the angles too.", "The integral of the spin density's size, which is 0.88 μB per atom, changes by −0.69% when squeezed and by +0.67% when stretched, so d ln m/d ln V is 0.34.", "The remaining notes are on the crystal's structure and ground state.", "The ground state's bands, in r²SCAN+rVV10, touch or overlap only slightly, and that functional can close a real gap."]}, "run_times": {"this_property": ["r²SCAN+rVV10 relaxation in a fixed cell, 9 runs (18 atoms, 252 k-points, spin-polarised): from 73 s (2 steps) to 2.7 min (4 steps) on 16 vCPUs (AMD EPYC), summing to 15 min."]}}